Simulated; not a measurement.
{"material": "Ruddlesden–Popper Sr₂ZrO₄, as a (001) film at −2% biaxial strain", "wanted": "its permittivity, soft modes and gap, as a capacitor's dielectric", "series": ["Ruddlesden–Popper Sr₂MO₄, as a (001) film at −2% biaxial strain: M changes", "Ruddlesden–Popper Sr₂ZrO₄, as a (001) film under biaxial strain: the strain changes", "Ruddlesden–Popper A₂ZrO₄, as a (001) film at −2% biaxial strain: A changes", "Ruddlesden–Popper Srₙ₊₁ZrₙO₃ₙ₊₁, as a (001) film at −2% biaxial strain: n changes"], "method": "Plane-wave PAW DFT in VASP 6.6.1 (a patched build, r10 and r13), at 0 K and without spin, in a neutral periodic cell, Sr₈Zr₄O₁₆. It has a cutoff of 600 eV, mostly the GW potentials, a correction for Pulay stress, and 8 k-points, moved a quarter of a step off Γ. The learned potential PET-MAD searched for distortions from 33 shaken starts, and PBEsol relaxed its lowest 3 minima and went on from the lowest. Each functional relaxed the atoms and the lattice itself, and went on downhill wherever a vibration at Γ was unstable, alone or with a strain, whose stiffness was taken from the learned potential. So only distortions with this cell's period were tried. The film is a bulk cell with no surfaces, which can stretch and shear out of its plane. Its strain is counted from the stress-free cell's lattice in the same functional, made tetragonal at its own volume, and is positive in tension. Force constants are by central differences: along all 81 directions in PBEsol, and along the soft and polar ones (17 in r²SCAN+rVV10 and 17 in the LDA) in the others, with PBEsol's between the rest. Optical permittivities and Born charges are by perturbation theory, which VASP doesn't have for meta-GGAs. So each permittivity that is labelled r²SCAN+rVV10 has that functional's structure and forces, but PBEsol's optical part and Born charges on that structure. For fields of 1 MV/cm, the atoms are relaxed at fixed strain under the field's forces on their zero-field Born charges, with the symmetry that the field leaves. Gaps are on a finer mesh through Γ. A hybrid's is for the r²SCAN+rVV10 structure, as PBEsol's gap there plus the hybrid's change from it on a coarse mesh. The dielectric-dependent hybrid is PBE0 with its share of exact exchange set to 1 over PBEsol's mean optical permittivity there. In the LDA the force constants and the relaxations in a field have a real-space grid twice as fine as the structure's, since the force on Zr is sensitive to it.", "definitions": "Permittivities are relative and at fixed strain, for one domain with classical ions at 0 K, and have no part from moving walls, hopping defects or carriers. a, b and c are the conventional axes of the ideal Ruddlesden–Popper structure, as this cell deforms them. Where it shears them, values along a, b and c are along the three perpendicular directions that lie nearest to them. A mean is a third of the trace. A numerical range is for every force constant being 0.1 eV/Å² stiffer or softer, and a permittivity is given as over a value where a direction that carries a dipole is too flat to resolve. The permittivity between two fields is the change in electric displacement over the change in field, each applied to the relaxed cell. An axis's soft mode is the lowest transverse vibration that gives at least a tenth of the ions' permittivity along it, or else the one that gives most. Where several give about a tenth, a slight change in the forces can change which that is. Even with no strain, a film's plane can split equal vibrations, and so their share. A negative frequency is an imaginary one. A polar distortion is one that allows a polarisation which the ions on their ideal sites wouldn't, and may be only a dopant's off-centring. Shifts are from the nearest ideal sites, less the anions' mean shift. Their polarisation has no part from the electrons, and includes that of the atoms that move around a dopant or vacancy, which isn't ferroelectricity. Space groups hold within 0.012 Å, and coordinations are Hoppe's effective ones. A cell's framework is the bonds of the cations on Zr's sites, up to 1.3 times each one's mean length. The cell counts as its phase while it keeps most of the ideal framework's bonds, gains few others, and keeps roughly its shape, so it may be tilted, distorted, or rebuilt around a dopant.", "known_errors": ["Against measurements, where the first method is judged by marks that were set beforehand. In these checks alone, a cell with any polar distortion counts as having a 1/ε of 0, since none of the measured crystals is ferroelectric.", "1/ε of zirconates, hafnates, scandates and like perovskites at room temperature, in r²SCAN+rVV10, PBEsol and the LDA: 22 values are off by a mean 10%, 13% and 11%, or with signs −2.5%, −8% and −2.3% (mark 20%). That passes.", "1/ε between undoped oxides or their axes, in r²SCAN+rVV10, PBEsol and the LDA: 20 changes are off by 23%, 24% and 26% of their mean size (mark 50%); the sign is right in 20, 20 and 20 of 20 (mark 80%). That passes. Scored again afterwards, with each polar cell's own permittivity: 20 changes are off by 24%, 26% and 26% of their mean size; the sign is right in 20, 19 and 20 of 20.", "Anatase's soft mode under strain, with no measurement on strained rutile, in r²SCAN+rVV10, PBEsol and the LDA: 3 changes are off by 113%, 121% and 62% of their mean size (mark 50%); the sign is right in 3, 3 and 3 of 3 (mark 100%). That misses.", "The permittivity in a field has no check against measurements for such oxides.", "Undoped oxides' soft modes at room temperature, in r²SCAN+rVV10, PBEsol and the LDA: 11 values are off by a mean 17%, 27% and 15%, or with signs −14%, −27% and −9% (mark 15%). That misses.", "Lattice constants from rutile to RuO₂, IrO₂ and SnO₂, in r²SCAN+rVV10, PBEsol and the LDA: 6 changes are off by 10%, 17% and 16% of their mean size (mark 20%); the sign is right in 6, 6 and 6 of 6 (mark 100%). That passes.", "Undoped oxides' lattice constants at room temperature, in r²SCAN+rVV10, PBEsol and the LDA: 12 values are off by a mean 0.2%, 0.3% and 1.2%, or with signs −0.2%, −0.3% and −1.2% (mark 0.5%). That passes.", "Undoped oxides' optical permittivity, which for the first method is PBEsol's on its structure, in r²SCAN+rVV10, PBEsol and the LDA: 7 values are off by a mean 15%, 16% and 15%, or with signs 15%, 16% and 15% (mark 10%). That misses.", "Undoped oxides' gaps, mostly optical ones, in HSE06, the dielectric-dependent hybrid, r²SCAN+rVV10, PBEsol and the LDA: 18 values are off by a mean 8%, 6%, 29%, 42% and 40%, or with signs −2.6%, 3.0%, −29%, −42% and −40% (mark 10%); 11 changes are off by 38%, 20%, 38%, 48% and 43% of their mean size (mark 50%); the sign is right in 10, 11, 10, 9 and 10 of 11 (mark 80%). That passes.", "A ferroelectric cell's permittivity is that of one frozen domain. So a dopant or strain that makes it more polar can lower it here, and yet raise it at room temperature, by bringing the Curie point nearer. No such permittivity has a check against measurements.", "A finer k-mesh moved a soft mode's force constant by up to 0.1 eV/Å² in rutile, anatase and SrTiO₃, which is about 3% of a permittivity of 100, and 30% of one of 1,000. Equivalent axes can differ by as much. Four cases were repeated whole on finer meshes, which moved their gaps by under 1%.", "In the first 63 repeats in Quantum ESPRESSO, with other potentials, PBEsol's 1/ε differed by a median 3%. Soft crystals differed more: KTaO₃'s permittivity was about 330 here and 2,500 there, and BaO's 109 and 75.", "The learned potential slightly favours polar forms. Of the first 135 cells that were searched again from another seed, two ended lower, by 1 and 4 meV per formula unit. "], "static_permittivity_normal_to_the_film": {"r²SCAN+rVV10": 14.5, "PBEsol": 15.1, "LDA": 14.3}, "static_permittivity_along_a_b_c": {"r²SCAN+rVV10": [30.0, 30.0, 14.5], "PBEsol": [29.7, 29.7, 15.1], "LDA": [27.1, 27.1, 14.3]}, "mean_static_permittivity": {"r²SCAN+rVV10": 24.8, "PBEsol": 24.9, "LDA": 22.8}, "principal_static_permittivities": {"r²SCAN+rVV10": [14.5, 24.1, 36.0], "PBEsol": [15.1, 24.6, 34.9], "LDA": [14.3, 22.8, 31.4]}, "optical_permittivity_along_a_b_c": {"PBEsol on the r²SCAN+rVV10 structure": [4.23, 4.23, 4.2], "PBEsol": [4.23, 4.23, 4.18], "LDA": [4.23, 4.23, 4.18]}, "normal to the film": {"static_permittivity's_numerical_range": {"r²SCAN+rVV10": [14.3, 14.6], "PBEsol": [15.0, 15.3], "LDA": [14.2, 14.5]}, "permittivity_between_fields_of_±1_MV_per_cm": {"r²SCAN+rVV10": 14.5, "PBEsol": 15.1, "LDA": 14.3}, "polarisation_gained_in_each_field_uC_per_cm2": {"r²SCAN+rVV10": [1.19, 1.19], "PBEsol": [1.25, 1.25], "LDA": [1.18, 1.18]}, "energy_stored_in_each_field_J_per_cm3": {"r²SCAN+rVV10": [0.6, 0.6], "PBEsol": [0.63, 0.63], "LDA": [0.59, 0.59]}}, "soft_mode_along_a_b_c_per_cm": {"r²SCAN+rVV10": [85, 85, 190], "PBEsol": [84, 84, 181], "LDA": [86, 86, 187]}, "its_share_of_the_ions'_permittivity": {"r²SCAN+rVV10": [0.16, 0.16, 0.2], "PBEsol": [0.13, 0.13, 0.24], "LDA": [0.12, 0.12, 0.23]}, "the_cell's_lowest_and_highest_optical_vibration_per_cm": {"PBEsol": [65, 781]}, "gap_eV": {"r²SCAN+rVV10": 4.39, "PBEsol": 3.79, "LDA": 3.8, "HSE06": 5.47, "dielectric-dependent hybrid": 6.1}, "dielectric-dependent_hybrid's_share_of_exact_exchange": 0.237, "space_group": {"r²SCAN+rVV10": "Pbca", "PBEsol": "Pbca", "LDA": "Pbca"}, "a_b_c_A": {"r²SCAN+rVV10": [4.057, 4.057, 12.916], "PBEsol": [4.057, 4.057, 12.81], "LDA": [4.024, 4.024, 12.689]}, "angles_deg": {"r²SCAN+rVV10": [90.0, 90.0, 90.0], "PBEsol": [90.0, 90.0, 90.0], "LDA": [90.0, 90.0, 90.0]}, "volume_per_formula_unit_A3": {"r²SCAN+rVV10": 106.31, "PBEsol": 105.41, "LDA": 102.72}, "mean_polar_shift_of_Zr_along_a_b_c_A": {"r²SCAN+rVV10": [0.0, 0.0, 0.0], "PBEsol": [0.0, 0.0, 0.0], "LDA": [0.0, 0.0, 0.0]}, "mean_angle_at_the_anions_that_join_octahedra_deg": {"r²SCAN+rVV10": 156.3, "PBEsol": 155.7, "LDA": 155.0}, "as_a_film": {"normal_along_a_b_c": [0.0, 0.0, 1.0], "mean_stress_in_the_plane_GPa": {"r²SCAN+rVV10": -1.2, "PBEsol": -1.5, "LDA": -1.3}, "energy_over_the_stress-free_cell_meV_per_formula_unit": {"r²SCAN+rVV10": 15.5, "PBEsol": 19.0, "LDA": 16.4}}, "what_explains_them_in_r²SCAN+rVV10": {"by_element": {"Sr": {"mean_bond_A": 2.594, "shortest_bond_A": 2.439, "coordination": 6.0, "largest_shift_A": 0.18, "mean_PBEsol_born_charge_along_a_b_c_e": [2.35, 2.35, 2.7]}, "Zr": {"mean_bond_A": 2.087, "shortest_bond_A": 2.072, "coordination": 6.0, "largest_shift_A": 0.0, "mean_PBEsol_born_charge_along_a_b_c_e": [5.85, 5.85, 4.92]}, "O": {"largest_shift_A": 0.43, "mean_PBEsol_born_charge_along_a_b_c_e": [-2.64, -2.64, -2.58]}}, "framework's_bonds": {"ideal": 24, "lost": 0, "new": 0}, "valence_edge": {"over_the_mean_potential_at_the_oxygen_cores_eV": 121.38, "elements'_shares": {"O": 0.94}}, "conduction_edge": {"over_the_mean_potential_at_the_oxygen_cores_eV": 125.77, "elements'_shares": {"Zr": 0.82, "Sr": 0.13, "O": 0.05}}}, "changes": {"from": "Ruddlesden–Popper Sr₂ZrO₄, as a (001) film at 0% biaxial strain", "1000 over the static permittivity normal to the film": {"r²SCAN+rVV10": 1.0, "PBEsol": 1.0, "LDA": 1.2, "methods_agree_on_the_sign": "yes"}, "1000 over the mean static permittivity": {"r²SCAN+rVV10": -5.9, "PBEsol": -2.7, "LDA": -2.7, "methods_agree_on_the_sign": "yes"}, "the permittivity between fields of ±1 MV/cm normal to the film": {"r²SCAN+rVV10": -0.4, "PBEsol": -0.3, "LDA": -0.3, "methods_agree_on_the_sign": "too close to tell"}, "the gap, in eV": {"r²SCAN+rVV10": 0.49, "PBEsol": 0.48, "LDA": 0.51, "HSE06": 0.52, "dielectric-dependent hybrid": 0.51, "methods_agree_on_the_sign": "yes"}}, "r²SCAN+rVV10_structure": {"cell_A": [[4.057, 4.057, 0.0], [4.057, -4.057, 0.0], [0.0, 0.0, -12.916]], "fractional_positions": {"Sr": "0.9902 0.4781 0.1511; 0.0098 0.5219 0.8489; 0.5098 0.9781 0.1511; 0.4902 0.0219 0.8489; 0.9902 0.0219 0.6511; 0.0098 0.9781 0.3489; 0.5098 0.5219 0.6511; 0.4902 0.4781 0.3489", "Zr": "0.0000 0.5000 0.5000; 0.5000 0.0000 0.5000; 0.0000 0.0000 0.0000; 0.5000 0.5000 0.0000", "O": "0.9518 0.4862 0.6624; 0.0482 0.5138 0.3376; 0.2964 0.2965 0.5154; 0.9518 0.0138 0.1624; 0.0482 0.9862 0.8376; 0.5482 0.9862 0.6624; 0.4518 0.0138 0.3376; 0.2964 0.2035 0.0154; 0.2036 0.7965 0.5154; 0.2036 0.7035 0.0154; 0.7964 0.2035 0.4846; 0.7036 0.7035 0.4846; 0.5482 0.5138 0.1624; 0.4518 0.4862 0.8376; 0.7036 0.7965 0.9846; 0.7964 0.2965 0.9846"}}, "run_times": ["a search with the learned potential PET-MAD, 2 runs (28 atoms): 80 to 131 s each on 16 vCPUs (AMD EPYC, Intel Xeon).", "PBEsol relaxation in VASP, 8 runs (28 atoms): 139 to 441 s each on 16 vCPUs (AMD EPYC).", "PBEsol forces on displaced atoms in VASP, 4 runs (28 atoms): 768 to 1,537 s each on 16 vCPUs (AMD EPYC).", "r²SCAN+rVV10 relaxation in VASP, 2 runs (28 atoms): 946 to 1,248 s each on 16 vCPUs (AMD EPYC).", "PBEsol permittivity and Born charges by perturbation theory in VASP, 3 runs (28 atoms): 988 to 1,167 s each on 16 vCPUs (AMD EPYC, Intel Xeon).", "r²SCAN+rVV10 forces on displaced atoms in VASP, 5 runs (28 atoms): 686 to 1,309 s each on 16 vCPUs (AMD EPYC, Intel Xeon).", "r²SCAN+rVV10 relaxation under constant forces in VASP, 2 runs (28 atoms): 1,341 to 1,772 s each on 16 vCPUs (AMD EPYC).", "r²SCAN+rVV10 levels on a fine mesh in VASP (28 atoms): 609 s on 16 vCPUs (AMD EPYC).", "PBEsol relaxation under constant forces in VASP (28 atoms): 290 s on 16 vCPUs (AMD EPYC).", "PBEsol levels on a fine mesh in VASP, 3 runs (28 atoms): 254 to 291 s each on 16 vCPUs (AMD EPYC).", "LDA relaxation in VASP, 2 runs (28 atoms): 138 to 429 s each on 16 vCPUs (AMD EPYC, Intel Xeon).", "LDA forces on displaced atoms in VASP, 3 runs (28 atoms): 730 to 1,035 s each on 16 vCPUs (AMD EPYC, Intel Xeon).", "LDA permittivity and Born charges by perturbation theory in VASP (28 atoms): 1,163 s on 16 vCPUs (AMD EPYC).", "LDA relaxation under constant forces in VASP (28 atoms): 514 s on 16 vCPUs (Intel Xeon).", "LDA levels on a fine mesh in VASP (28 atoms): 239 s on 16 vCPUs (AMD EPYC).", "HSE06 single point in VASP, 2 runs (28 atoms): 1,055 to 1,367 s each on 32 vCPUs (AMD EPYC).", "dielectric-dependent hybrid single point in VASP (28 atoms): 998 s on 32 vCPUs (AMD EPYC)."]}